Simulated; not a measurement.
{"material": "amorphous SiO₂/largely crystalline HfO₂ with an oxide layer of 75% Lu and 25% Sr", "family": "dipole layers between amorphous silica and largely crystalline hafnia", "design": {"dopant": "Lu", "codopant": "Sr", "share": 25}, "added_cations_1e14_per_cm2": {"Lu": 5.44, "Sr": 1.81}, "method": "Learned potentials made this structure. NEP89 quenched the two films, and PET-MAD relaxed them, and then, with every mass set to 25 u, melted the middle of the stack at 5000 K, held it at 3200 K for 4.5 ps, cooled it to 1400 K in 9 ps and then to 100 K, and relaxed it. r²SCAN at 500 eV (PAW, Γ point, dipole correction) then relaxed it for up to 12 steps, towards 0.12 eV/Å. Atoms tagged 0 stayed where the potentials put them, and those tagged 2 moved as one body. The undoped stacks' and crystalline oxides' values were calculated beforehand in the DFT code, with the same PAW files. A threshold shift is the vacuum step of a blank, which is the same stack with a layer of HfO₂, less this stack's.", "check_against_measurements": "This method missed its check: for six elements, differences between mean shifts were 0.32 V off, where 0.25 was allowed and predicting no change gives 0.44. That supports a large change's direction, and not its size. The other quantities are unchecked. No measured shift was compared for Lu. Measured with Sr alone, in other stacks: the most negative of five caps of unknown dose (Kirsch et al., Applied Physics Letters, 2008), whose shifts were 0.25 to 0.6 V in size (Sivasubramani et al., VLSI Symposium 2007).", "limits": "There is no silicon channel, gate metal or fixed charge, and the layer was put at the interface by hand. The potentials have no explicit long-range electrostatics. PET-MAD's energies favour large dipoles more than r²SCAN's do, so it probably exaggerates differences between layers. The slab's free faces can set its gap. The melt's height is fixed by an assumed volume for each oxide, which the added thickness mostly repeats.", "note": "This is one small glass. Its step scatters from glass to glass by 0.6 to 1.2 V, depending on the layer, so only the mean of many is a prediction. A state's shares are as the DFT code divides it among the atoms, and another division would give other shares.", "zero_of_the_shifts": "The blank only adds HfO₂ to HfO₂, which should shift nothing, yet its vacuum step lies 0.26 ± 0.05 V from that of the stack with no layer, for an unknown cause. So the zero of these shifts is unsure by about that much, and those from the blank were mostly more negative than the measured ones.", "threshold_shift_of_all_cells_V": {"mean": -0.418, "standard_error": 0.079, "cells": 126, "mean_from_the_stack_with_no_layer": -0.154}, "r2SCAN": {"vacuum_step_hafnia_less_silica_eV": -0.053, "slab_gap_eV": 3.883, "highest_filled_state_shares": {"O": 0.93, "Si": 0.05, "Hf": 0.0, "Lu": 0.01, "Sr": 0.01}, "lowest_empty_state_shares": {"O": 0.62, "Si": 0.29, "Hf": 0.0, "Lu": 0.07, "Sr": 0.01}, "threshold_shift_V": -0.721, "largest_force_left_eV_per_angstrom": 0.176, "dopants": {"Lu": {"effective_coordination_number": 4.97, "oxygen_bond_angstrom": 2.197, "share_of_its_oxygens_on_Si": 0.5, "share_of_its_oxygens_on_Hf": 0.54}, "Sr": {"effective_coordination_number": 5.68, "oxygen_bond_angstrom": 2.512, "share_of_its_oxygens_on_Si": 0.69, "share_of_its_oxygens_on_Hf": 0.46}}, "Si_O_Si_bridges": 39, "oxygens_on_one_Si": 17, "O_O_bonds": 0}, "structure_from_the_learned_potentials": {"cell_angstrom": [10.5, 10.5, 29.0], "elements": "O O O O O O Si O O O O Si O Si O O O O O O Si Si O O O Si O O Si Si O O Si O O O Si Si O O O Si O Si O Si O O O O O Si Si Si O O Si Si O Si O Si O Si O O O Si O O O Si O O O Hf O O O Hf Hf Hf O O O Hf Hf O O O O O O O O O O O Hf O O Hf O Hf O Hf O O Hf Hf O O Hf O O Hf Hf Hf O O O O O Hf Hf Hf O O O O O O Hf O O O Hf Hf O O Hf Hf O O O O O Lu Lu Lu O O O Lu Lu O O Lu O Sr Sr O O", "tags": "1000110101101101010001000110101111010011010010111001100011011011001000101211222212112122121222211111122121122121211221122221211112122112111222121111111111111111111", "positions_angstrom": [[9.121, 4.472, 11.801], [0.661, 9.747, 8.133], [6.392, 0.08, 5.868], [7.056, 6.276, 7.758], [5.491, 4.09, 14.47], [6.947, 4.357, 9.925], [3.548, 4.322, 8.38], [9.766, 1.964, 11.825], [1.014, 5.761, 5.51], [3.715, 3.591, 11.806], [2.66, 5.712, 12.419], [2.032, 4.522, 5.809], [3.716, 0.822, 12.234], [7.046, 9.81, 9.904], [0.21, 8.219, 6.015], [8.791, 2.181, 9.436], [8.786, 9.761, 6.858], [3.251, 5.18, 9.733], [6.623, 9.384, 8.283], [3.448, 2.837, 9.027], [7.683, 5.137, 8.689], [4.642, 8.572, 14.394], [4.848, 4.446, 7.411], [6.923, 8.059, 5.933], [3.56, 4.6, 5.157], [10.252, 6.398, 9.474], [1.138, 3.899, 11.076], [0.083, 6.417, 7.922], [1.566, 10.156, 9.428], [8.781, 2.547, 7.883], [8.638, 10.286, 10.249], [0.62, 6.613, 10.691], [3.017, 0.648, 13.668], [5.352, 8.039, 13.002], [0.452, 0.403, 5.755], [0.561, 3.585, 13.64], [10.4, 6.648, 6.312], [6.131, 1.59, 6.436], [1.822, 8.996, 10.4], [8.07, 7.823, 13.288], [1.228, 3.154, 5.36], [10.442, 3.465, 12.149], [7.602, 1.926, 6.995], [0.953, 1.858, 6.321], [6.744, 8.678, 17.831], [5.069, 4.354, 5.804], [8.715, 6.039, 9.616], [6.862, 8.48, 10.866], [6.8, 3.377, 12.35], [2.431, 1.623, 6.931], [10.278, 2.245, 7.375], [9.586, 1.128, 10.408], [6.942, 3.54, 14.047], [3.51, 1.493, 8.123], [5.62, 2.829, 5.484], [5.017, 1.381, 7.589], [6.823, 7.653, 12.294], [7.522, 4.622, 11.486], [8.871, 6.285, 5.825], [2.621, 4.648, 11.197], [0.626, 0.876, 10.007], [7.275, 6.494, 6.166], [6.838, 6.015, 11.948], [7.177, 8.352, 16.266], [2.263, 4.556, 7.421], [8.531, 4.134, 7.751], [6.124, 0.545, 10.308], [10.399, 9.663, 6.688], [6.222, 5.468, 5.412], [3.064, 0.186, 8.932], [8.282, 9.486, 15.894], [7.186, 9.444, 6.747], [1.523, 9.773, 19.189], [3.981, 10.234, 23.83], [0.876, 9.551, 16.47], [9.107, 7.943, 19.763], [9.218, 2.588, 21.829], [7.478, 7.794, 23.785], [7.483, 10.237, 23.833], [5.729, 3.835, 23.413], [5.684, 2.399, 19.647], [7.48, 1.177, 22.308], [7.291, 3.84, 17.11], [7.344, 9.156, 20.124], [3.979, 2.541, 23.78], [0.447, 0.373, 17.991], [3.984, 6.422, 22.307], [9.231, 0.058, 22.019], [3.938, 6.568, 20.148], [3.978, 4.985, 23.838], [0.335, 6.314, 16.147], [2.224, 2.581, 21.828], [0.484, 4.981, 23.843], [9.226, 7.835, 21.827], [5.733, 0.058, 22.016], [3.922, 1.498, 20.234], [6.03, 1.171, 18.093], [1.886, 4.476, 18.951], [2.358, 2.592, 19.488], [7.524, 6.591, 20.176], [0.286, 8.01, 14.316], [5.733, 9.087, 23.405], [5.726, 2.585, 21.825], [5.713, 7.821, 19.624], [7.479, 4.986, 23.842], [7.54, 5.371, 18.366], [7.683, 6.825, 16.096], [0.474, 2.539, 23.783], [9.228, 3.836, 23.417], [2.447, 8.109, 19.685], [5.732, 5.306, 22.023], [8.265, 4.387, 14.497], [7.48, 6.425, 22.313], [10.285, 3.977, 16.735], [5.712, 6.216, 18.237], [2.234, 9.084, 23.406], [0.484, 6.419, 22.31], [9.026, 2.741, 19.761], [4.082, 10.109, 14.438], [2.24, 7.83, 21.821], [7.473, 2.543, 23.786], [3.988, 7.792, 23.778], [9.232, 5.309, 22.03], [0.367, 5.605, 18.085], [3.98, 1.172, 22.305], [1.598, 7.793, 15.868], [0.436, 1.766, 19.945], [4.195, 9.016, 19.389], [9.444, 9.626, 18.685], [0.489, 7.79, 23.777], [2.973, 4.477, 16.028], [2.232, 5.303, 22.02], [9.231, 9.088, 23.41], [10.237, 1.426, 15.784], [2.18, 7.061, 17.846], [0.482, 10.23, 23.836], [8.724, 2.846, 16.185], [7.554, 10.437, 18.583], [1.916, 1.823, 17.665], [2.229, 0.055, 22.017], [0.48, 1.171, 22.31], [2.23, 3.835, 23.413], [0.489, 6.955, 20.041], [5.733, 7.834, 21.821], [8.949, 1.615, 18.014], [7.15, 3.83, 19.726], [9.519, 4.502, 19.146], [10.118, 10.052, 14.749], [3.716, 5.367, 18.007], [3.51, 4.388, 13.916], [3.31, 7.648, 14.727], [1.538, 0.002, 13.716], [5.737, 8.501, 15.542], [9.114, 6.458, 14.641], [4.983, 1.984, 11.225], [7.227, 2.14, 14.837], [3.1, 2.098, 14.504], [1.361, 2.922, 15.685], [7.51, 1.309, 20.211], [4.983, 2.284, 16.239], [1.86, 7.985, 12.345], [4.299, 3.409, 18.586], [9.132, 6.745, 18.174]]}, "structure_after_r2SCAN": {"cell_angstrom": [10.5, 10.5, 29.0], "elements": "O O O O O O Si O O O O Si O Si O O O O O O Si Si O O O Si O O Si Si O O Si O O O Si Si O O O Si O Si O Si O O O O O Si Si Si O O Si Si O Si O Si O Si O O O Si O O O Si O O O Hf O O O Hf Hf Hf O O O Hf Hf O O O O O O O O O O O Hf O O Hf O Hf O Hf O O Hf Hf O O Hf O O Hf Hf Hf O O O O O Hf Hf Hf O O O O O O Hf O O O Hf Hf O O Hf Hf O O O O O Lu Lu Lu O O O Lu Lu O O Lu O Sr Sr O O", "tags": "1000110101101101010001000110101111010011010010111001100011011011001000101211222212112122121222211111122121122121211221122221211112122112111222121111111111111111111", "positions_angstrom": [[8.984, 4.38, 11.876], [0.661, 9.747, 8.133], [6.392, 0.08, 5.868], [7.056, 6.276, 7.758], [5.033, 3.483, 14.265], [6.891, 4.411, 9.902], [3.548, 4.322, 8.38], [9.62, 1.853, 11.782], [1.014, 5.761, 5.51], [3.396, 3.29, 11.669], [2.485, 5.446, 12.392], [2.032, 4.522, 5.809], [3.173, 0.412, 11.929], [6.986, 9.725, 9.907], [0.21, 8.219, 6.015], [8.782, 2.082, 9.402], [8.786, 9.761, 6.858], [3.194, 5.133, 9.744], [6.623, 9.384, 8.283], [3.448, 2.837, 9.027], [7.683, 5.137, 8.689], [4.315, 8.255, 14.241], [4.848, 4.446, 7.411], [6.923, 8.059, 5.933], [3.56, 4.6, 5.157], [10.256, 6.333, 9.459], [0.931, 3.756, 10.894], [0.083, 6.417, 7.922], [1.576, 10.059, 9.438], [8.781, 2.547, 7.883], [8.578, 10.173, 10.24], [0.66, 6.36, 10.664], [2.522, 0.201, 13.383], [5.202, 7.832, 12.901], [0.452, 0.403, 5.755], [0.499, 3.441, 13.501], [10.4, 6.648, 6.312], [6.131, 1.59, 6.436], [1.858, 8.76, 10.207], [7.994, 8.116, 13.169], [1.228, 3.154, 5.36], [10.315, 3.328, 12.05], [7.602, 1.926, 6.995], [0.953, 1.858, 6.321], [6.391, 7.732, 17.556], [5.069, 4.354, 5.804], [8.717, 6.031, 9.618], [6.743, 8.353, 10.784], [6.543, 3.274, 12.16], [2.431, 1.623, 6.931], [10.278, 2.245, 7.375], [9.532, 1.002, 10.388], [6.53, 3.081, 13.838], [3.51, 1.493, 8.123], [5.62, 2.829, 5.484], [5.017, 1.381, 7.589], [6.739, 7.651, 12.272], [7.378, 4.527, 11.493], [8.871, 6.285, 5.825], [2.432, 4.485, 11.104], [0.598, 0.713, 10.093], [7.275, 6.494, 6.166], [6.963, 5.979, 12.105], [6.79, 7.846, 15.968], [2.263, 4.556, 7.421], [8.531, 4.134, 7.751], [6.051, 0.43, 10.354], [10.399, 9.663, 6.688], [6.222, 5.468, 5.412], [3.064, 0.186, 8.932], [7.812, 9.131, 16.019], [7.186, 9.444, 6.747], [1.087, 8.996, 18.918], [3.407, 9.386, 23.496], [0.34, 8.834, 16.159], [8.492, 7.074, 19.42], [8.643, 1.739, 21.494], [6.903, 6.946, 23.45], [6.909, 9.388, 23.498], [5.154, 2.987, 23.078], [5.124, 1.486, 19.309], [6.906, 0.328, 21.973], [6.724, 2.954, 16.828], [6.779, 8.326, 19.792], [3.405, 1.693, 23.445], [-0.051, -0.475, 17.78], [3.409, 5.573, 21.972], [8.656, -0.791, 21.684], [3.381, 5.732, 19.826], [3.404, 4.136, 23.504], [-0.19, 5.704, 15.857], [1.649, 1.733, 21.493], [-0.091, 4.133, 23.508], [8.651, 6.987, 21.492], [5.158, -0.79, 21.681], [3.357, 0.637, 19.9], [5.51, 0.283, 17.753], [1.312, 3.663, 18.665], [1.812, 1.791, 19.187], [6.935, 5.719, 19.879], [0.046, 7.346, 13.959], [5.159, 8.238, 23.07], [5.152, 1.736, 21.49], [5.197, 6.998, 19.28], [6.904, 4.138, 23.508], [6.963, 4.431, 18.158], [7.295, 6.502, 15.298], [-0.101, 1.691, 23.448], [8.653, 2.988, 23.082], [1.927, 7.286, 19.373], [5.158, 4.457, 21.688], [7.872, 3.816, 14.397], [6.906, 5.576, 21.978], [9.766, 3.263, 16.448], [5.196, 5.371, 17.903], [1.66, 8.235, 23.071], [-0.09, 5.57, 21.975], [8.496, 1.886, 19.441], [3.688, 9.763, 14.137], [1.665, 6.982, 21.486], [6.899, 1.694, 23.451], [3.413, 6.944, 23.444], [8.658, 4.46, 21.696], [-0.202, 4.842, 17.775], [3.406, 0.324, 21.97], [1.181, 7.126, 15.62], [-0.102, 0.912, 19.658], [3.669, 8.147, 18.967], [8.992, 8.81, 18.552], [-0.085, 6.941, 23.442], [2.392, 3.909, 15.86], [1.658, 4.455, 21.685], [8.657, 8.239, 23.076], [9.711, 0.848, 15.156], [1.66, 6.297, 17.552], [-0.093, 9.382, 23.501], [8.256, 2.093, 15.853], [7.105, 9.611, 18.194], [1.324, 1.046, 17.361], [1.654, -0.793, 21.682], [-0.095, 0.323, 21.975], [1.655, 2.986, 23.078], [-0.102, 6.138, 19.657], [5.159, 6.985, 21.486], [8.519, 0.812, 17.66], [6.594, 2.929, 19.47], [8.971, 3.666, 18.863], [9.575, 9.339, 14.357], [3.179, 4.561, 17.798], [3.002, 3.896, 13.824], [3.025, 7.297, 14.586], [1.097, -0.539, 13.425], [5.362, 8.385, 15.417], [8.892, 5.836, 14.2], [4.534, 1.623, 11.104], [6.777, 1.559, 14.377], [2.614, 1.602, 14.247], [0.895, 2.25, 15.509], [6.991, 0.449, 19.857], [4.661, 1.395, 15.826], [1.819, 7.751, 12.213], [3.752, 2.56, 18.283], [8.476, 5.855, 17.794]]}, "run_times": ["melt and quench of 2 cells with the learned potential PET-MAD, 64 runs (163 atoms): 2,035 to 5,457 s each on 4 vCPUs (AMD EPYC, Intel Xeon).", "r²SCAN relaxation, 127 runs (163 atoms): 138 to 1,285 s each on 16 vCPUs (AMD EPYC, Intel Xeon).", "HSE06 single point, 4 runs (163 atoms): 678 to 1,212 s each on 16 vCPUs (Intel Xeon)."]}